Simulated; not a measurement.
{"formula": "Ca5GeSe6", "space_group": "C2/m", "property": "spin–orbit splittings at the band edges", "method": {"name": "r²SCAN with spin–orbit coupling", "program": "dft", "known_error": "In our tests on 11 semiconductors with no atom heavier than tellurium, r²SCAN's split-off energies were typically 5% under the measured ones (in Carrier and Wei, arXiv:cond-mat/0403409), while its gaps are usually too narrow, and its spin splittings have had only one test against measurement (Sakano et al., arXiv:1205.3005)."}, "notes": ["The bands, and so the gap, were made self-consistent with spin–orbit coupling, with no atom moved.", "The crystal has an inversion, which with time reversal keeps every level twofold, so no band's spins are split.", "Coordinates of k are in the reciprocal axes of the conventional cell.", "The remaining notes are on the crystal's structure and ground state.", "The gap in r²SCAN+rVV10 is typically 20 to 30% too narrow, by our tests."], "values": {"r²SCAN_gap_without_the_coupling_eV": 2.51, "r²SCAN_gap_with_the_coupling_eV": 2.5, "valence_top_at": "near k = (0.23, 0, 0.25)", "conduction_bottom_at": "zone-boundary point k = (0.5, 0.5, −0.5)", "valence_spin_splitting_meV": 0, "valence_spin_splitting_coefficient_α_eV_Å": 0, "conduction_spin_splitting_meV": 0, "conduction_spin_splitting_coefficient_α_eV_Å": 0}, "structure": {"cell": {"a": 7.191, "b": 12.453, "c": 7.19, "beta": 109.47}, "sites": [["Ca", "2a", 0, 0, 0], ["Ca", "4g", 0, 0.3338, 0], ["Ca", "4h", 0, 0.1667, 0.5], ["Ge", "2d", 0, 0.5, 0.5], ["Se", "4i", 0.2543, 0, 0.7459], ["Se", "8j", 0.2461, 0.3361, 0.7469]], "relaxed_in": "r²SCAN+rVV10", "starting_structure": "a calculated one from the Alexandria database"}, "ground_state": {"method": "r²SCAN+rVV10", "program": "dft", "energy_above_hull_meV_per_atom": 40, "magnetic_order": "none"}, "notes_on_the_results": {"notes": ["Without the coupling, neither edge is a threefold level that lies clear of the other bands, so no split-off energy is given."]}, "run_times": {"this_property": ["r²SCAN single point, 2 runs (12 atoms): 12 s (32 k-points) and 27 s (135 k-points) on 4 vCPUs (AMD EPYC).", "r²SCAN single point with band energies, 2 runs (12 atoms, 32 k-points): 9 s (bands at 56 k-points) and 16 s (bands at 80 k-points) on 16 vCPUs (AMD EPYC).", "r²SCAN+SOC single point with band energies (12 atoms, 32 k-points, with a search for the band edges over many further k-points): 30 s on 16 vCPUs (AMD EPYC).", "Together these used 17 vCPU-minutes."]}}